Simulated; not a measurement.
{"material": "amorphous SiO₂/largely crystalline HfO₂ with an oxide layer of 50% Ce and 50% Zr", "family": "dipole layers between amorphous silica and largely crystalline hafnia", "design": {"dopant": "Ce", "codopant": "Zr", "share": 50}, "added_cations_1e14_per_cm2": {"Ce": 3.63, "Zr": 3.63}, "method": "Learned potentials made this structure. NEP89 quenched the two films, and PET-MAD relaxed them, and then, with every mass set to 25 u, melted the middle of the stack at 5000 K, held it at 3200 K for 4.5 ps, cooled it to 1400 K in 9 ps and then to 100 K, and relaxed it. r²SCAN at 500 eV (PAW, Γ point, dipole correction) then relaxed it for up to 12 steps, towards 0.12 eV/Å. Atoms tagged 0 stayed where the potentials put them, and those tagged 2 moved as one body. The undoped stacks' and crystalline oxides' values were calculated beforehand in the DFT code, with the same PAW files. A threshold shift is the vacuum step of a blank, which is the same stack with a layer of HfO₂, less this stack's.", "check_against_measurements": "This method missed its check: for six elements, differences between mean shifts were 0.32 V off, where 0.25 was allowed and predicting no change gives 0.44. That supports a large change's direction, and not its size. The other quantities are unchecked. No measured shift was compared for Ce. No measured shift was compared for Zr.", "limits": "There is no silicon channel, gate metal or fixed charge, and the layer was put at the interface by hand. The potentials have no explicit long-range electrostatics. PET-MAD's energies favour large dipoles more than r²SCAN's do, so it probably exaggerates differences between layers. The slab's free faces can set its gap. The melt's height is fixed by an assumed volume for each oxide, which the added thickness mostly repeats.", "note": "This is one small glass. Its step scatters from glass to glass by 0.6 to 1.2 V, depending on the layer, so only the mean of many is a prediction. A state's shares are as the DFT code divides it among the atoms, and another division would give other shares.", "zero_of_the_shifts": "The blank only adds HfO₂ to HfO₂, which should shift nothing, yet its vacuum step lies 0.26 ± 0.05 V from that of the stack with no layer, for an unknown cause. So the zero of these shifts is unsure by about that much, and those from the blank were mostly more negative than the measured ones.", "threshold_shift_of_all_cells_V": {"mean": -0.404, "standard_error": 0.06, "cells": 124, "mean_from_the_stack_with_no_layer": -0.144}, "r2SCAN": {"vacuum_step_hafnia_less_silica_eV": -1.423, "slab_gap_eV": 1.791, "highest_filled_state_shares": {"O": 0.95, "Si": 0.0, "Hf": 0.03, "Zr": 0.01, "Ce": 0.01}, "lowest_empty_state_shares": {"O": 0.03, "Si": 0.0, "Hf": 0.0, "Zr": 0.0, "Ce": 0.97}, "threshold_shift_V": -0.222, "largest_force_left_eV_per_angstrom": 0.188, "dopants": {"Ce": {"effective_coordination_number": 4.29, "oxygen_bond_angstrom": 2.182, "share_of_its_oxygens_on_Si": 0.2, "share_of_its_oxygens_on_Hf": 0.47}, "Zr": {"effective_coordination_number": 5.32, "oxygen_bond_angstrom": 2.075, "share_of_its_oxygens_on_Si": 0.36, "share_of_its_oxygens_on_Hf": 0.41}}, "Si_O_Si_bridges": 43, "oxygens_on_one_Si": 10, "O_O_bonds": 0}, "structure_from_the_learned_potentials": {"cell_angstrom": [10.5, 10.5, 29.0], "elements": "O O O O O O Si Si Si O O O Si O Si Si Si Si O O O O O Si O O O Si O O Si O O O Si O O O Si O O Si O O O O O Si Si O Si O O O O O Si O O Si O Si O Si Si Si O O Si O O O O Hf Hf O Hf Hf O O Hf O O O Hf O O O O O O O Hf O Hf O O O O O Hf Hf O O O Hf Hf Hf O Hf O Hf O O O Hf O Hf O O O O O Hf O O O O O Hf O O Hf O Hf O O O Hf O O Hf Hf O O O Zr O O O O O O O Zr Ce O O Zr O Ce O Ce O O Zr Ce O", "tags": "110011000000110100011000011101011011011011000001000010111000010101010111122221121222212121222121212221222112111121121212212111122212111111112212111111111111111111111111", "positions_angstrom": [[0.976, 6.397, 11.552], [4.259, 5.379, 10.691], [2.245, 6.961, 5.825], [9.739, 0.756, 5.038], [0.449, 1.268, 10.885], [7.411, 10.146, 9.789], [4.377, 3.445, 6.606], [8.325, 4.834, 6.387], [2.793, 5.748, 6.753], [3.972, 4.904, 5.974], [1.731, 2.239, 8.676], [9.006, 8.667, 5.366], [3.926, 0.074, 11.561], [7.402, 2.074, 14.609], [6.05, 4.673, 8.614], [7.625, 9.819, 11.379], [5.438, 9.182, 6.443], [8.047, 7.608, 6.163], [8.058, 1.578, 6.809], [5.228, 3.444, 12.049], [3.525, 7.753, 10.308], [2.16, 9.079, 7.576], [0.265, 2.458, 6.615], [9.608, 6.411, 8.398], [4.755, 3.789, 8.167], [6.623, 4.162, 10.025], [3.78, 9.298, 12.507], [0.207, 10.152, 11.099], [3.973, 8.956, 5.767], [6.954, 8.386, 11.757], [6.451, 1.424, 6.687], [7.902, 9.896, 15.03], [1.137, 9.692, 15.301], [10.213, 9.863, 7.245], [9.951, 5.923, 11.445], [9.684, 4.396, 11.959], [1.187, 9.284, 5.168], [5.676, 6.266, 8.909], [3.742, 2.867, 12.348], [9.506, 5.06, 7.499], [9.384, 6.046, 9.929], [5.677, 4.753, 11.244], [5.422, 9.258, 8.086], [1.712, 4.614, 7.225], [3.032, 2.526, 6.493], [6.487, 8.022, 6.036], [5.645, 2.652, 5.975], [4.161, 6.55, 9.479], [9.346, 2.083, 5.949], [3.34, 6.514, 8.066], [2.411, 8.58, 6.04], [6.914, 4.845, 7.234], [10.37, 5.658, 14.387], [8.411, 7.38, 7.772], [0.545, 9.433, 9.694], [9.217, 9.77, 11.508], [1.877, 1.787, 10.244], [0.404, 7.352, 8.169], [8.251, 6.157, 5.45], [1.647, 2.975, 7.247], [6.047, 0.08, 5.883], [7.99, 0.649, 14.002], [5.942, 1.275, 8.22], [7.385, 7.093, 12.636], [10.173, 9.781, 5.624], [5.943, 10.412, 9.13], [8.738, 3.546, 5.465], [5.171, 0.031, 10.536], [0.667, 8.96, 8.189], [5.442, 3.629, 16.308], [2.617, 2.943, 11.138], [3.985, 1.295, 12.644], [2.014, 4.087, 20.232], [1.975, 4.575, 22.429], [8.972, 4.568, 22.435], [0.223, 0.433, 22.138], [0.228, 7.158, 23.531], [7.292, 8.34, 19.73], [5.44, 9.605, 20.237], [7.226, 5.684, 22.151], [9.511, 0.693, 18.47], [7.226, 0.434, 22.144], [5.477, 6.014, 23.962], [0.207, 3.155, 21.947], [3.724, 1.905, 23.53], [0.064, 4.873, 18.282], [1.973, 0.765, 23.948], [1.454, 6.69, 16.442], [5.472, 3.203, 23.915], [1.703, 7.044, 19.456], [1.983, 8.458, 23.894], [3.742, 8.407, 21.942], [0.219, 1.906, 23.53], [3.817, 6.773, 18.153], [3.733, 7.16, 23.53], [9.061, 7.314, 16.386], [8.979, 8.455, 23.908], [3.849, 4.292, 18.325], [1.979, 6.018, 23.954], [1.966, 3.205, 23.897], [5.478, 9.82, 22.426], [0.24, 8.411, 19.768], [8.975, 0.76, 23.955], [3.727, 0.434, 22.136], [5.483, 8.456, 23.905], [7.326, 2.976, 19.878], [5.452, 0.371, 18.535], [5.478, 4.569, 22.438], [7.26, 4.278, 18.272], [3.898, 3.06, 19.918], [0.595, 1.87, 18.678], [5.474, 5.645, 18.53], [5.469, 0.76, 23.953], [0.562, 3.087, 14.508], [3.635, 1.699, 18.492], [7.222, 1.906, 23.537], [9.021, 1.922, 20.042], [8.974, 9.819, 22.428], [2.308, 4.163, 16.436], [8.981, 6.013, 23.959], [3.732, 3.156, 21.949], [7.303, 1.596, 18.149], [3.73, 5.682, 22.146], [0.096, 3.395, 19.808], [1.072, 9.382, 12.226], [5.504, 4.378, 20.278], [5.078, 0.904, 16.519], [8.965, 3.203, 23.913], [7.22, 3.153, 21.952], [1.976, 9.824, 22.422], [5.127, 8.588, 15.612], [0.224, 5.681, 22.145], [3.644, 8.279, 19.656], [5.592, 1.829, 20.033], [8.76, 5.743, 17.652], [8.876, 4.402, 20.364], [2.518, 1.349, 15.716], [6.964, 9.382, 18.027], [2.068, 5.615, 18.002], [8.918, 7.154, 19.232], [0.222, 8.406, 21.945], [7.23, 7.16, 23.537], [7.191, 2.808, 16.492], [7.232, 8.404, 21.947], [9.503, 1.399, 16.572], [8.924, 9.616, 20.267], [3.726, 2.674, 16.714], [8.491, 4.289, 16.016], [9.558, 1.086, 13.765], [7.228, 0.369, 12.578], [2.003, 9.429, 20.327], [0.053, 9.529, 18.188], [2.766, 0.44, 10.454], [8.984, 6.876, 12.376], [0.466, 1.157, 15.281], [3.586, 9.835, 15.8], [7.206, 7.263, 14.22], [2.239, 7.192, 13.89], [7.083, 8.256, 15.964], [5.646, 7.091, 19.882], [0.199, 7.802, 15.03], [6.556, 5.766, 12.149], [9.188, 3.772, 13.891], [3.901, 9.509, 18.097], [6.809, 6.642, 17.377], [2.363, 7.881, 11.988], [1.903, 5.025, 14.511], [3.262, 3.664, 13.651]]}, "structure_after_r2SCAN": {"cell_angstrom": [10.5, 10.5, 29.0], "elements": "O O O O O O Si Si Si O O O Si O Si Si Si Si O O O O O Si O O O Si O O Si O O O Si O O O Si O O Si O O O O O Si Si O Si O O O O O Si O O Si O Si O Si Si Si O O Si O O O O Hf Hf O Hf Hf O O Hf O O O Hf O O O O O O O Hf O Hf O O O O O Hf Hf O O O Hf Hf Hf O Hf O Hf O O O Hf O Hf O O O O O Hf O O O O O Hf O O Hf O Hf O O O Hf O O Hf Hf O O O Zr O O O O O O O Zr Ce O O Zr O Ce O Ce O O Zr Ce O", "tags": "110011000000110100011000011101011011011011000001000010111000010101010111122221121222212121222121212221222112111121121212212111122212111111112212111111111111111111111111", "positions_angstrom": [[0.936, 6.404, 11.64], [4.172, 5.398, 10.649], [2.245, 6.961, 5.825], [9.739, 0.756, 5.038], [0.416, 1.258, 10.842], [7.446, 10.134, 9.661], [4.377, 3.445, 6.606], [8.325, 4.834, 6.387], [2.793, 5.748, 6.753], [3.972, 4.904, 5.974], [1.731, 2.239, 8.676], [9.006, 8.667, 5.366], [3.955, 0.092, 11.525], [7.09, 2.165, 14.218], [6.05, 4.673, 8.614], [7.607, 9.786, 11.238], [5.438, 9.182, 6.443], [8.047, 7.608, 6.163], [8.058, 1.578, 6.809], [5.072, 3.548, 12.142], [3.573, 7.816, 10.266], [2.16, 9.079, 7.576], [0.265, 2.458, 6.615], [9.608, 6.411, 8.398], [4.755, 3.789, 8.167], [6.532, 4.125, 10.051], [3.753, 9.347, 12.513], [0.176, 10.153, 11.086], [3.973, 8.956, 5.767], [6.898, 8.362, 11.566], [6.451, 1.424, 6.687], [7.694, 9.976, 14.792], [0.722, 9.768, 15.044], [10.213, 9.863, 7.245], [9.911, 5.922, 11.436], [9.744, 4.376, 11.881], [1.187, 9.284, 5.168], [5.69, 6.265, 8.925], [3.653, 2.835, 12.44], [9.506, 5.06, 7.499], [9.39, 6.053, 9.919], [5.567, 4.758, 11.229], [5.422, 9.258, 8.086], [1.712, 4.614, 7.225], [3.032, 2.526, 6.493], [6.487, 8.022, 6.036], [5.645, 2.652, 5.975], [4.171, 6.58, 9.454], [9.346, 2.083, 5.949], [3.34, 6.514, 8.066], [2.411, 8.58, 6.04], [6.914, 4.845, 7.234], [10.124, 5.722, 14.227], [8.411, 7.38, 7.772], [0.578, 9.412, 9.704], [9.19, 9.714, 11.469], [1.849, 1.801, 10.248], [0.404, 7.352, 8.169], [8.251, 6.157, 5.45], [1.647, 2.975, 7.247], [6.047, 0.08, 5.883], [7.788, 0.74, 13.778], [5.942, 1.275, 8.22], [7.286, 7.117, 12.519], [10.173, 9.781, 5.624], [5.952, 10.409, 9.094], [8.738, 3.546, 5.465], [5.187, -0.007, 10.501], [0.667, 8.96, 8.189], [5.083, 3.761, 15.712], [2.533, 2.939, 11.225], [4.036, 1.282, 12.634], [1.534, 4.282, 19.665], [1.475, 4.832, 21.924], [8.472, 4.826, 21.93], [-0.277, 0.69, 21.632], [-0.272, 7.415, 23.025], [6.773, 8.478, 19.255], [4.964, 9.828, 19.728], [6.726, 5.941, 21.645], [8.782, 0.811, 18.088], [6.726, 0.692, 21.639], [4.978, 6.271, 23.456], [-0.292, 3.412, 21.441], [3.224, 2.162, 23.025], [-0.328, 5.017, 17.84], [1.473, 1.022, 23.442], [1.079, 6.944, 16.106], [4.972, 3.46, 23.41], [1.217, 7.29, 18.998], [1.483, 8.715, 23.388], [3.242, 8.664, 21.437], [-0.281, 2.163, 23.024], [3.349, 6.973, 17.767], [3.233, 7.417, 23.024], [8.668, 7.348, 16.26], [8.479, 8.712, 23.402], [3.484, 4.478, 17.818], [1.479, 6.275, 23.448], [1.467, 3.462, 23.391], [4.978, 10.077, 21.92], [-0.242, 8.66, 19.273], [8.475, 1.017, 23.45], [3.228, 0.692, 21.63], [4.983, 8.713, 23.4], [6.774, 3.176, 19.421], [4.925, 0.607, 18.081], [4.978, 4.826, 21.933], [6.657, 4.483, 17.818], [3.4, 3.246, 19.391], [-0.014, 1.992, 18.097], [4.981, 5.904, 18.22], [4.97, 1.017, 23.448], [0.263, 3.115, 14.474], [3.217, 1.916, 17.931], [6.722, 2.163, 23.032], [8.499, 2.146, 19.631], [8.474, 10.076, 21.923], [1.919, 4.421, 16.017], [8.481, 6.27, 23.454], [3.232, 3.413, 21.444], [6.739, 1.803, 17.803], [3.23, 5.939, 21.64], [-0.383, 3.506, 19.288], [1.056, 9.424, 12.221], [5.002, 4.588, 19.834], [4.722, 1.034, 16.005], [8.466, 3.46, 23.408], [6.72, 3.41, 21.447], [1.476, 10.081, 21.917], [4.875, 8.648, 15.37], [-0.275, 5.938, 21.639], [3.137, 8.515, 19.199], [5.052, 2.032, 19.633], [8.318, 5.82, 17.603], [8.384, 4.662, 19.717], [2.136, 1.357, 15.411], [6.669, 9.705, 17.625], [1.66, 5.766, 17.629], [8.553, 7.357, 19.014], [-0.278, 8.663, 21.439], [6.731, 7.417, 23.032], [6.788, 2.918, 16.082], [6.732, 8.661, 21.442], [8.77, 1.602, 16.217], [8.42, 9.866, 19.778], [3.349, 2.91, 16.073], [8.095, 4.409, 15.734], [9.357, 1.17, 13.61], [7.12, 0.378, 12.339], [1.511, 9.711, 19.816], [-0.546, 9.736, 17.64], [2.787, 0.487, 10.449], [8.887, 6.872, 12.298], [0.068, 1.227, 15.301], [3.299, 9.948, 15.275], [7.066, 7.368, 14.074], [2.425, 7.165, 13.721], [6.782, 8.448, 15.776], [5.05, 7.322, 19.602], [-0.283, 7.92, 14.89], [6.475, 5.771, 12.096], [8.941, 3.794, 13.77], [3.454, 9.692, 17.593], [6.47, 7.054, 17.453], [2.361, 7.944, 11.908], [1.618, 5.167, 14.036], [3.084, 3.452, 13.809]]}, "run_times": ["melt and quench of 2 cells with the learned potential PET-MAD, 64 runs (168 atoms): 3,961 to 6,236 s each on 4 vCPUs (AMD EPYC, Intel Xeon).", "r²SCAN relaxation, 126 runs (168 atoms): 419 to 7,261 s each on 16 vCPUs (AMD EPYC, Intel Xeon).", "HSE06 single point, 4 runs (168 atoms): 572 to 2,660 s each on 16 vCPUs (AMD EPYC, Intel Xeon).", "r²SCAN relaxation, with no result as it passed its time limit: 21,604 s on 16 vCPUs (AMD EPYC)."]}